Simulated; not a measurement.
{"formula": "CaNb2O6", "space_group": "Pbcn", "property": "relaxed structure and ground state", "method": {"name": "vdW-DF2", "program": "VASP 6.6.1", "in_general": "The crystal is relaxed with density functional theory in VASP, a plane-wave PAW code, using vdW-DF2, a nonlocal van der Waals functional, with spin. DFT starts from a learned potential's guess (PET-MAD or PET-OMat) where that lies near the starting structure, and from the starting structure too where the guess goes far. A few collinear magnetic orders are tried wherever a moment survives, and the relaxation keeps the starting symmetry unless such an order lowers it. All this is at 0 K, for perfectly ordered crystals, without zero-point energy, spin–orbit coupling or a Hubbard U. VASP gives the energies, forces and stresses, and our own optimiser moves the atoms and the cell, with the stress corrected for the finite cutoff."}, "structure": {"cell": {"a": 15.218, "b": 6.002, "c": 5.317}, "sites": [["Ca", "4c", 0, 0.208, 0.25], ["Nb", "8d", 0.165, 0.3163, 0.7164], ["O", "8d", 0.0872, 0.1085, 0.6049], ["O", "8d", 0.102, 0.4226, 1.0145], ["O", "8d", 0.2442, 0.3576, 0.3916]], "relaxed_in": "vdW-DF2", "starting_structure": "a measured one from the Crystallography Open Database", "before_relaxation": {"space_group": "Pbcn", "cell": {"a": 14.926, "b": 5.752, "c": 5.204}, "sites": [["Ca", "4c", 0, 0.2244, 0.25], ["Nb", "8d", 0.1653, 0.3166, 0.7013], ["O", "8d", 0.0893, 0.0997, 0.596], ["O", "8d", 0.1003, 0.428, 0.9944], ["O", "8d", 0.2424, 0.3649, 0.3734]]}}, "values": {"volume_Å3_per_atom": 13.49, "density_g_per_cm3": 4.4, "formation_energy_eV_per_atom": -3.254, "band_gap_eV": 3.63, "least_direct_gap_eV": 3.67, "magnetic_order": "none"}, "measured": ["Measured at an unlisted temperature: a = 14.926 Å, b = 5.752 Å and c = 5.204 Å (Cummings and Simonsen, American Mineralogist 55, 90, 1970; COD 9000191). The relaxed volume is 8.7% larger. In the measured cell, the relaxed fractional coordinates put every atom within 0.12 Å of its measured place."], "notes_on_the_results": {"notes": ["Relaxed CaNb₂O₆: space group Pbcn, 36 atoms in the primitive cell, 13.49 Å³ per atom, 4.40 g/cm³", "Neighbours: Ca has 8 O (6 at 2.37 to 2.44 and 2 at 3.05 Å). Nb has 6 O (5 at 1.82 to 2.13 and 1 at 2.48 Å) [NbO₆ octahedron, uneven bonds, angles 71 to 104°]. O1 has 1 Nb at 1.82 Å and 2 Ca at 2.38 and 2.44 Å. O2 has 2 Nb at 1.96 and 2.13 Å (115° apart) and 2 Ca at 2.37 and 3.05 Å. O3 has 3 Nb (1 at 1.97, 1 at 2.12 and 1 at 2.48 Å, the nearest two 136° apart). The shortest Nb–Nb distance is 3.45 Å, Ca–Nb 3.59 Å and Ca–Ca 3.65 Å.", "Formation energy: −3.254 eV per atom, from fcc Ca (space group Fm-3m), bcc Nb (space group Im-3m) and O₂ molecules.", "Magnetism: no moments survive from a start with parallel spins.", "Band gap (vdW-DF2): 3.63 eV, indirect, from a point near k = (0, 0, 0.33) to Γ. The least direct gap is 3.67 eV, at Γ. Here k is in the reciprocal axes of the conventional cell."]}, "run_times": {"this_calculation": ["VASP, vdW-DF2 single point, 2 runs (36 atoms): 7.2 min (48 k-points) and 12 min (12 k-points, spin-polarised, light settings) on 32 vCPUs (AMD EPYC).", "The learned potential PET-OMat, finite-difference Hessian to precondition DFT's relaxation (36 atoms): 13 s on 4 vCPUs (AMD EPYC).", "VASP, vdW-DF2 relaxation (36 atoms, 12 k-points, 5 steps): 12 min on 32 vCPUs (AMD EPYC).", "VASP, vdW-DF2 single point with band energies (36 atoms, 18 k-points, bands at 73 k-points): 15 min on 32 vCPUs (AMD EPYC).", "Together these used 25 vCPU-hours."]}}